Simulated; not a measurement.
{"formula": "SrNiOS", "space_group": "P4/nmm", "property": "refractive index and optical absorption", "method": {"name": "r²SCAN by independent particles, moved to HSE06's gap, without excitons, local fields, phonons or spin–orbit coupling", "program": "dft", "known_error": "We have no test on magnets, and in our tests on 54 other crystals with direct gaps over 1.2 eV, it missed the refractive index measured below the gap by 3% on average."}, "notes": ["The onsets share the error of HSE06's gap. In our tests on 44 magnetic insulators of 3d metals, HSE06 missed the measured gap, mostly an edge of absorption, by 0.7 eV on average, and was usually too wide.", "The remaining notes are on the crystal's structure and ground state.", "r²SCAN can choose the wrong magnetic order, or give one to a crystal that really has none."], "caution": "Some of these results are doubtful; see the notes after them.", "structure": {"origin_choice": 2, "cell": {"a": 4.04, "c": 8.425}, "sites": [["Sr", "2c", 0.25, 0.25, 0.2977], ["Ni", "2c", 0.25, 0.25, 0.9361], ["O", "2a", 0.75, 0.25, 0], ["S", "2c", 0.25, 0.25, 0.6596]], "relaxed_in": "r²SCAN", "starting_structure": "a calculated one from the Open Quantum Materials Database"}, "values": {"refractive_index_at_long_wavelengths": 2.13, "electronic_permittivity": 4.54, "refractive_index_at_589_nm": 2.2, "refractive_index_at_589_nm_by_polarisation": {"across c": 2.21, "along c": 2.19}, "birefringence_at_long_wavelengths": 0.015, "birefringence_at_589_nm": 0.025, "abbe_number": null, "onset_of_direct_absorption_at_1_per_μm_eV": 3.31, "onset_above_band_gap_eV": 0.59, "onset_of_direct_absorption_at_10_per_μm_eV": 4.08, "direct_absorption_at_589_nm_per_μm": 0, "efficiency_of_an_ideal_solar_cell_0.5_μm_thick_by_direct_absorption_percent": 4.5}, "ground_state": {"method": "r²SCAN", "program": "dft", "energy_above_hull_meV_per_atom": 210, "magnetic_order": "antiferromagnetic"}, "notes_on_the_results": {"notes": ["Every transition is moved up by 2.01 eV, which makes the least direct gap 2.74 eV, as in HSE06. The band gap in HSE06 is 2.72 eV, and without phonons nothing is absorbed between the two.", "The transition across r²SCAN's least direct gap is weak: its Kane energy 2|p|²/m is 0.04 eV, as a mean over polarisations (0.06 across c and 0.00 along c). No transition at that point up to 3.0 eV higher has a mean Kane energy of 1 eV.", "Direct absorption that is under 1 per μm, but can still matter in a thick piece, begins at the least direct gap of 2.74 eV.", "Some polarisation reaches 1 per μm at 2.76 eV, and at 3.34 eV all of them do, a spread of 0.58 eV. By axis, it is first reached at 2.81 eV across c and 3.34 eV along c. In between, the strongest absorption falls back to 1.2 per μm, at 3.33 eV.", "Up to 10 eV, the mean ε₂, smoothed by 0.1 eV, has peaks of 3.8 at 4.6 eV, 3.6 at 5.8 eV and 6.3 at 8.2 eV.", "The mean index rises by 0.0642 from 656 to 486 nm, for an Abbe number of 18.8, which doesn't count, since the crystal absorbs at or near those wavelengths.", "Sunlight (AM1.5G) offers 3.8 mA/cm² above the band gap of 2.72 eV, of which a film 500 nm thick on a mirror, with no reflection at its front, absorbs 2.0. With only the radiative loss of a perfect absorber with that gap, a film's efficiency would be 4.5%. That is as uncertain as the absorption near the edge.", "The shift exceeds the gap that it corrects, so the strength of the absorption near the edge is uncertain. Where that absorption is strong, the index is uncertain too, even at long wavelengths. In a magnet one shift for all transitions is crude, and those within an ion's own shell, which colour many such crystals, are missing.", "The order of its spins splits polarisations that the given structure makes alike, so the spread of the onsets is unsure, and the birefringence may owe something to that order.", "The remaining notes are on the crystal's structure and ground state.", "Without a U, the gap in r²SCAN of a compound with moments on an open d shell can be several times too narrow."]}, "run_times": {"this_property": ["HSE06 single point with band energies (16 atoms, 24 k-points, bands at 4 k-points, spin-polarised): 38 s on 16 vCPUs (AMD EPYC).", "r²SCAN single point with independent-particle optics, 2 runs (16 atoms, 150 k-points, spin-polarised): 38 s (1 k-point for the optics, 62 empty bands) and 7.3 min (96 empty bands, k·p interpolation between the k-points) on 16 vCPUs (AMD EPYC).", "Together these used 2.3 vCPU-hours."]}}